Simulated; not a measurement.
{"title": "The residual resistivity of Al3Ti (D022) with O between the sites, 3.1 for each 100 of all its sites", "composition, at.%": {"Ti": 24.2, "Al": 72.7, "O": 3.0}, "the perfect crystal": "Al3Ti (D022), I4/mmm (139)", "series": ["The residual resistivity of Al3Ti (D022) with O between the sites", "The residual resistivity of Al3Ti (D022) with defects, about 3 for each 100 of all the crystal's sites", "The residual resistivity of conductors with O between the sites, about 3 for each 100 of all the crystal's sites"], "method": "The Kubo–Greenwood formula, summed by our own script on the levels and velocities of plane-wave PAW DFT in VASP 6.6.1, in r²SCAN, PBEsol and LDA, all on structures that PBEsol relaxed at 520 eV on 2×2×2 k-points. Each method has one self-consistent run on each cell, on 8 other inequivalent k-points, at 400 eV, with a Gaussian smearing of 0.1 eV and the PBE PAW datasets O, Al and Ti_pv. The runs have no spin, and no moments were tried. A periodic cell conducts perfectly by itself, so each one's conductivity, as a mean over directions, was summed with an added scattering rate η of 0.1 to 0.5 eV (a Lorentzian's half width), and fitted to 1/(ρ + aη) + cη. The result is the cells' mean ρ, and the extrapolation is our own. The atoms are at rest, so it leaves out phonons, as well as grain boundaries, surfaces, spin–orbit coupling and localisation beyond the cell.", "structures found by": "Three supercells of different shapes each had 48 Ti and 144 Al sites. In each, 6 O atoms were put at random, but at least 2.45 Å apart, on images of one place. That place is the lowest that the learned potential PET-MAD found for a lone one, by relaxing it from 7 holes and points between neighbours. Each cell was shaken and relaxed on PET-MAD, and PBEsol then relaxed its atoms and its cell. The disorder is frozen in, and wasn't annealed. We didn't calculate whether the crystal would hold so much, or would hold it in this form, so a real film may instead have other defects, clusters or a second phase.", "our tests": "We compared about 680 of our results with about 3 defects for each 100 sites, in PBEsol, with the dilute limit by another method and program, which they needn't match exactly. In hosts with ample carriers, about 530 defects with no spin gave a median of 0.99 times that limit, with four fifths between 0.78 and 1.22 times, and all between 0.3 and 2.5. Another 70 weak scatterers, whose limit is under 5 µΩ·cm, gave 0.8 to 2.3 times, and 34 that were run with spin 0.2 to 1.9. In semimetals and other hosts with few carriers, 46 gave 0.1 to 3.3 times. That leaves out the cases that we call unresolved and ten whose guests lay in another place, and no larger amount was compared. The functionals share these errors, so their spread is no bound on them.", "lab check": "This method narrowly passed its lab check on crystals. r²SCAN (or PBEsol, for three with moments) was off by a factor of 1.32 on average, where our limit for passing is 1.35, against the measured residual resistivities of 21 crystals with 2 to 26% of vacancies or solutes. It gave 0.6 to 1.3 times the measured value, but 3.5 times for one nitride whose perfect crystal is unstable. It put in the right order all ten pairs that differ only in amount, and whose measured values differ by over 20%. None had interstitials or exchanged atoms, and none was of NiAl, TiN, Ru, Mo, Rh or Ir.", "results": {"r²SCAN": {"the residual resistivity, in µΩ·cm": 57.4, "the same from each cell alone, µΩ·cm": [44.6, 60.2, 67.3], "the same from η of 0.2 to 0.6 eV, µΩ·cm": 64.8, "the same for the perfect crystal, which should give zero, µΩ·cm": 2.1, "states at the Fermi level, per eV and atom": 0.42, "the perfect crystal's states there": 0.4}, "PBEsol": {"the residual resistivity, in µΩ·cm": 58.4, "the same from each cell alone, µΩ·cm": [45.0, 61.0, 69.3], "the same from η of 0.2 to 0.6 eV, µΩ·cm": 66.7, "the same for the perfect crystal, which should give zero, µΩ·cm": 2.6, "states at the Fermi level, per eV and atom": 0.45, "the perfect crystal's states there": 0.42}, "LDA": {"the residual resistivity, in µΩ·cm": 58.5, "the same from each cell alone, µΩ·cm": [44.9, 61.2, 69.5], "the same from η of 0.2 to 0.6 eV, µΩ·cm": 66.9, "the same for the perfect crystal, which should give zero, µΩ·cm": 2.7, "states at the Fermi level, per eV and atom": 0.46, "the perfect crystal's states there": 0.43}}, "the methods' range, as % of their mean": 2, "the resistivity over the number of defects for each 100 of all the sites, µΩ·cm": {"r²SCAN": 18, "PBEsol": 19, "LDA": 19}, "each element's rough share of the states at the Fermi level within the atoms' spheres, in r²SCAN, %": {"Ti": 86, "Al": 12, "O": 2}, "the relaxed cells, in PBEsol": {"density, g/cm³": 3.43, "the perfect crystal's density, g/cm³": 3.43, "swelling over the perfect crystal with as many sites, % by volume (unsure by 0.5 points or more)": 1.5, "a guest's mean number of host atoms within 1.25 times its distance from the second nearest": {"Al": 2.9, "Ti": 2.0}, "the largest principal strain of any cell against the perfect crystal, at equal volumes, % (unsure by up to 2 points)": 0.7, "rms move of the atoms from their sites, Å": 0.08, "shortest and typical distance from an atom of the first element to the nearest of the second, Å": {"O–O": [2.53, 4.41], "O–Ti": [2.0, 2.09], "O–Al": [1.78, 1.84], "Ti–Ti": [3.62, 3.79], "Ti–Al": [2.55, 2.68], "Al–Al": [2.63, 2.7]}}, "the first cell": {"vectors, Å": [[-7.696, 7.628, -8.618], [3.85, 11.446, 8.619], [11.539, 3.814, -8.613]], "atoms, Å": [["O", -3.79, 9.54, -4.69], ["O", 1.89, 3.82, 0.53], ["O", 7.72, 17.2, -8.0], ["O", 3.86, 5.71, -4.88], ["O", 3.87, 13.37, -12.29], ["O", 5.76, 7.62, 0.6], ["Al", 3.79, 11.46, -13.07], ["Al", 11.45, 5.69, -6.59], ["Al", -5.82, 7.66, -6.54], ["Al", -1.87, 9.54, -8.68], ["Al", 5.78, 3.82, -2.2], ["Al", 0.0, 9.53, -10.78], ["Al", -3.8, 7.6, -4.17], ["Al", -3.79, 9.53, -6.64], ["Al", -1.87, 7.61, -6.51], ["Al", 9.59, 9.55, -8.62], ["Al", -1.9, 7.64, -2.14], ["Al", -0.03, 5.69, -2.18], ["Al", 0.01, 7.62, -4.34], ["Al", 0.0, 9.55, -6.48], ["Al", 1.88, 7.64, -6.53], ["Al", 1.92, 9.54, -8.62], ["Al", 1.87, 11.43, -10.72], ["Al", 3.84, 9.59, -10.77], ["Al", 11.45, 7.62, -4.38], ["Al", 11.47, 9.57, -6.44], ["Al", -5.84, 11.45, -6.25], ["Al", 1.87, 5.67, -0.11], ["Al", 1.91, 7.61, -2.19], ["Al", 3.84, 5.71, -2.03], ["Al", 3.83, 7.61, -4.25], ["Al", 3.84, 9.51, -6.47], ["Al", 5.81, 7.65, -6.52], ["Al", 5.78, 9.54, -8.6], ["Al", 5.82, 11.43, -10.71], ["Al", 7.7, 9.52, -10.74], ["Al", -3.8, 11.48, -4.18], ["Al", -3.85, 13.33, -6.36], ["Al", -1.86, 11.51, -6.49], ["Al", 5.81, 5.77, -0.11], ["Al", 5.75, 7.61, -2.28], ["Al", 0.02, 13.37, -10.75], ["Al", 7.69, 7.67, -4.34], ["Al", 7.69, 9.55, -6.46], ["Al", 9.6, 7.62, -6.48], ["Al", 1.92, 13.35, -8.54], ["Al", 9.58, 7.67, -2.1], ["Al", 3.82, 13.36, -10.45], ["Al", 9.65, 13.32, -8.53], ["Al", -1.91, 11.44, -2.13], ["Al", 0.03, 9.54, -2.13], ["Al", 0.05, 11.46, -4.29], ["Al", 0.08, 13.35, -6.39], ["Al", 1.95, 11.43, -6.45], ["Al", 11.54, 11.41, -4.29], ["Al", 0.01, 9.5, 2.19], ["Al", 1.92, 7.59, 2.17], ["Al", 1.89, 9.53, 0.02], ["Al", 1.93, 11.44, -2.14], ["Al", 3.83, 9.52, -2.12], ["Al", 3.84, 11.42, -4.29], ["Al", 3.85, 13.34, -6.42], ["Al", 5.76, 11.43, -6.43], ["Al", 5.79, 13.33, -8.51], ["Al", 5.85, 15.28, -10.69], ["Al", 7.71, 13.33, -10.55], ["Al", 5.82, 17.18, -8.68], ["Al", 5.77, 19.07, -10.76], ["Al", -3.82, 13.39, -2.23], ["Al", 3.81, 7.62, 4.33], ["Al", 3.79, 9.55, 2.2], ["Al", -1.9, 15.27, -6.17], ["Al", 5.75, 9.51, -0.09], ["Al", 5.75, 11.44, -2.17], ["Al", 7.67, 9.53, -2.14], ["Al", 7.68, 11.43, -4.28], ["Al", 7.7, 13.34, -6.4], ["Al", 9.6, 11.44, -6.42], ["Al", 0.06, 15.28, -4.25], ["Al", 0.05, 17.2, -6.41], ["Al", 1.95, 15.28, -6.42], ["Al", 1.97, 17.18, -8.59], ["Al", 9.62, 11.42, -2.14], ["Al", 3.85, 17.14, -10.78], ["Al", -1.93, 13.37, -0.09], ["Al", -1.91, 15.28, -2.15], ["Al", 0.03, 13.36, -2.17], ["Al", 11.52, 15.25, -4.3], ["Al", -0.04, 13.36, 2.15], ["Al", 1.88, 11.45, 2.16], ["Al", 1.9, 13.35, 0.01], ["Al", 1.94, 15.27, -2.14], ["Al", 3.84, 13.34, -2.14], ["Al", 3.86, 15.26, -4.28], ["Al", 3.88, 17.18, -6.45], ["Al", 5.76, 15.22, -6.38], ["Al", 13.45, 13.38, -0.02], ["Al", 13.44, 15.26, -2.18], ["Al", 3.84, 9.56, 6.44], ["Al", 3.83, 11.45, 4.28], ["Al", 3.81, 13.33, 2.13], ["Al", 5.76, 11.42, 2.14], ["Al", 5.76, 13.32, -0.01], ["Al", 5.77, 15.24, -2.15], ["Al", 7.69, 13.32, -2.13], ["Al", 7.7, 15.21, -4.24], ["Al", 7.71, 17.16, -6.16], ["Al", 9.65, 15.21, -6.39], ["Al", -1.9, 17.23, -0.03], ["Al", 5.77, 11.44, 6.4], ["Al", 0.01, 17.18, -2.15], ["Al", 7.7, 11.46, 4.3], ["Al", 7.69, 13.34, 2.14], ["Al", 1.95, 19.08, -6.45], ["Al", 9.62, 13.32, -0.01], ["Al", 9.61, 15.24, -2.15], ["Al", 11.53, 13.33, -2.15], ["Al", 3.86, 19.09, -4.31], ["Al", 11.54, 13.35, 2.14], ["Al", 5.76, 19.12, -6.41], ["Al", -3.86, 3.85, -4.33], ["Al", -3.84, 5.78, -6.47], ["Al", 1.89, 15.27, 2.13], ["Al", 1.92, 17.18, -0.01], ["Al", 1.93, 19.08, -2.16], ["Al", 3.85, 17.18, -2.16], ["Al", 9.56, 5.69, -8.68], ["Al", -1.95, 3.81, -2.2], ["Al", -0.02, 1.91, -2.21], ["Al", -0.04, 3.79, -4.38], ["Al", 0.0, 5.7, -6.51], ["Al", 5.73, 15.21, 2.08], ["Al", 5.74, 17.16, -0.06], ["Al", 1.93, 7.65, -10.78], ["Al", 7.7, 17.17, -2.16], ["Al", 7.71, 19.15, -4.27], ["Al", 7.69, 20.98, -6.49], ["Al", 9.65, 19.15, -6.42], ["Al", 1.89, 1.94, -0.19], ["Al", 1.92, 3.82, -2.33], ["Al", 3.85, 1.91, -2.16], ["Al", 3.85, 3.81, -4.28], ["Al", 3.84, 5.71, -6.75], ["Al", 5.79, 3.77, -6.53], ["Al", 5.79, 5.72, -8.68], ["Al", 5.76, 7.65, -10.78], ["Al", 11.52, 17.17, -2.19], ["Al", -0.01, 11.41, -12.95], ["Al", 7.66, 5.72, -6.5], ["Al", 9.58, 3.81, -6.49], ["Ti", 3.84, 11.47, 8.57], ["Ti", 9.61, 13.37, 4.29], ["Ti", -3.84, 7.68, -8.62], ["Ti", -1.91, 5.74, -4.33], ["Ti", 0.0, 7.64, -8.64], ["Ti", 1.92, 9.57, -12.92], ["Ti", -0.14, 3.8, -0.05], ["Ti", 1.82, 5.7, -4.36], ["Ti", 3.84, 7.64, -8.62], ["Ti", 5.77, 9.64, -12.92], ["Ti", -3.74, 11.47, -8.6], ["Ti", 5.88, 5.72, -4.34], ["Ti", 7.7, 7.64, -8.64], ["Ti", 9.5, 5.71, -4.32], ["Ti", -1.8, 9.54, -4.3], ["Ti", -0.01, 11.48, -8.6], ["Ti", 0.01, 7.59, 0.01], ["Ti", 1.93, 9.51, -4.32], ["Ti", 3.85, 11.44, -8.61], ["Ti", 5.76, 13.34, -13.05], ["Ti", 5.74, 17.09, -12.92], ["Ti", 3.73, 7.58, 0.03], ["Ti", 5.75, 9.51, -4.32], ["Ti", 7.71, 11.44, -8.56], ["Ti", 0.1, 15.29, -8.58], ["Ti", 9.6, 9.52, -4.29], ["Ti", -1.89, 13.35, -4.31], ["Ti", -0.03, 11.44, 0.01], ["Ti", 1.96, 13.35, -4.28], ["Ti", 3.88, 15.28, -8.6], ["Ti", 1.9, 9.53, 4.32], ["Ti", 3.83, 11.41, 0.01], ["Ti", 5.76, 13.32, -4.28], ["Ti", 7.73, 15.17, -8.55], ["Ti", 5.77, 9.55, 4.3], ["Ti", 7.69, 11.39, 0.01], ["Ti", 9.62, 13.31, -4.27], ["Ti", 3.89, 19.06, -8.61], ["Ti", -0.03, 15.27, 0.0], ["Ti", 1.95, 17.19, -4.29], ["Ti", 1.89, 13.36, 4.29], ["Ti", 3.82, 15.24, -0.02], ["Ti", 5.78, 17.18, -4.3], ["Ti", 7.71, 19.2, -8.63], ["Ti", 5.77, 13.37, 4.26], ["Ti", 7.69, 15.23, 0.0], ["Ti", 9.62, 17.18, -4.31], ["Ti", 11.53, 15.24, -0.02]]}, "run_times": ["relaxations with the learned potential PET-MAD, and not DFT, 5 runs (57 to 198 atoms): 28 to 46 s each on 4 vCPUs (AMD EPYC, Intel Xeon).", "PBEsol relaxation, in VASP, 4 runs (192 to 198 atoms): 776 to 3,221 s each on 32 vCPUs (AMD EPYC, Intel Xeon).", "r²SCAN single point with optical matrix elements, in VASP, 6 runs (192 to 198 atoms): 1,180 to 3,063 s each on 32 vCPUs (AMD EPYC, Intel Xeon).", "PBEsol single point with optical matrix elements, in VASP, 6 runs (192 to 198 atoms): 611 to 2,013 s each on 32 vCPUs (AMD EPYC, Intel Xeon).", "LDA single point with optical matrix elements, in VASP, 6 runs (192 to 198 atoms): 654 to 2,331 s each on 32 vCPUs (AMD EPYC, Intel Xeon)."]}